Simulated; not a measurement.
{"formula": "CaRu2GeSi", "space_group": "I4mm", "property": "optical response and colour of a metal", "method": {"name": "r²SCAN", "program": "dft", "known_error": "In our tests on 21 metals, its reflectance near 633 nm missed the measured one by 4 percentage points in the median, but by 19 to 28 in copper, TiN and AuAl₂, and in an earlier test by 38 in VN."}, "notes": ["The spectrum is that of independent particles, without local fields or spin–orbit coupling. The free electrons' damping isn't calculated, but taken as 0.1 eV. The transitions between bands are smeared by 0.1 eV, and their lifetimes, which would smooth peaks and dips, are left out.", "A reflectance is a flat surface's at normal incidence, and the colour is that of its mirror reflection in daylight. They and ε are means over polarisations. The film is free-standing and has that mean ε, and the sunlight is AM1.5G. The sphere is far smaller than the wavelength, and a value for a range is a mean over photon energy.", "The lowest plasmon is taken as the first energy at which ε₁ rises through zero with an ε₂ under 2, or under 5 if that zero is sharp. The strongest peak of energy loss can lie far higher. Over 8 eV ε₁ often grazes zero, so the plasmon can be many eV wide, and another zero could have counted. Its energy hasn't been tested against measurement."], "structure": {"cell": {"a": 4.219, "c": 9.787}, "sites": [["Ca", "2a", 0, 0, 0], ["Ru", "4b", 0, 0.5, 0.2464], ["Ge", "2a", 0, 0, 0.3708], ["Si", "2a", 0, 0, 0.6403]], "relaxed_in": "r²SCAN", "starting_structure": "a calculated one from the Open Quantum Materials Database"}, "values": {"unscreened_plasma_energy_of_free_electrons_eV": 2.96, "least_unscreened_plasma_energy_over_polarisations_eV": 2.04, "polarisation_of_plasmon_and_onset": "across c", "lowest_plasmon_eV": 19.23, "interband_onset_eV": null, "reflectance_percent": {"450 nm": 39, "550 nm": 46, "633 nm": 45, "650 nm": 46}, "permittivity_at_633_nm": {"ε1": 2.9, "ε2": 15}, "interband_ε2": {"0.5 eV": 26, "0.75 eV": 38, "1 eV": 35, "1.25 eV": 24, "1.5 eV": 17, "2 eV": 15, "3 eV": 11, "5 eV": 8.5}, "colour_CIELAB": {"L*": 73, "a*": -1, "b*": 7, "C*": 7}, "sunlight_absorbed_by_an_opaque_piece_percent": 50, "daylight_through_a_10_nm_film_percent": 32, "width_of_hyperbolic_range_eV": 0.0, "absorption_of_a_small_sphere_in_water_um2_per_um3": {"400 to 700 nm": 17, "700 to 1350 nm": 6.5}, "mean_interband_ε2_from_800_to_2500_nm": 29}, "ground_state": {"method": "r²SCAN", "program": "dft", "energy_above_hull_meV_per_atom": 0, "magnetic_order": "none"}, "notes_on_the_results": {"notes": ["The free electrons' plasma energy is 2.96 eV (3.3 across c and 2.0 along c). The plasmon is given for light polarised across c, where the crystal conducts best. That polarisation's ε₁ first rises through zero at 0.48 eV, but with an ε₂ of 33 that is too damped to count as a plasmon. The lowest zero that is sharp, or has little loss, is the plasmon at 19.23 eV.", "Up to 8 eV, the mean ε₂ of the transitions between bands has local peaks of 38 at 0.8 eV and 9.3 at 4.8 eV. For light polarised across c, the ε₂ of the transitions between bands is already over 1 at 0.3 eV, the lowest energy that is looked at, so no onset is given. A clear window, in which it stays under 1 just above the plasmon, is looked for only where the plasmon lies under 5 eV.", "At 633 nm, depending on the polarisation, it reflects 47% across c and 43% along c, a contrast of 3 points by the unrounded values.", "Between 0.5 and 5 eV, a small sphere of it in water absorbs with its most prominent peak at 4.31 eV, where its cross-section for each volume is 47 μm² per μm³ and ε is −0.55 + 6.7i for the polarisation that absorbs most. By 5 eV that cross-section has risen further, to 56. The sphere's plasmon needs ε₁ near −3.5 and a small ε₂.", "From 5.16 eV to 5.93 eV, ε₁ is negative for one polarisation and positive for another, and that is the widest of several such stretches. But to count as hyperbolic it has to be larger in size than ε₂ in both, and no such range is 0.05 eV wide. Within that stretch it comes nearest at 5.76 eV, where ε is 0.85 + 5.4i across c and −0.85 + 7.1i along c."]}, "run_times": {"this_property": ["r²SCAN single point with independent-particle optics (5 atoms, 800 k-points, 42 empty bands): 12 min on 4 vCPUs (AMD EPYC)."]}}